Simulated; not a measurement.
{"formula": "ZnInF6", "space_group": "R-3", "property": "phonon spectrum", "method": {"name": "harmonic phonons by finite displacements in r²SCAN", "program": "The DFT code for the forces and phonopy 4.13 for the dynamical matrices, with our own scripts for the force constants, their interpolation and the sums", "known_error": "In our tests on crystals that r²SCAN makes magnetic metals, the highest optical frequency at Γ, without any longitudinal shift, was typically 4% from the measured one and at worst 19% (12 crystals), but it gave a stable ferromagnet (hcp Co) a large imaginary mode in two programs. Those tests had phonopy's usual interpolation, and not this one, which hasn't been tested against measurement. It's least sure for the softest sound waves, which it can make too stiff or too soft, and so for the displacements, above all in layers, chains or molecules."}, "notes": ["The force constants are from frozen waves at 8 distinct wavevectors, on a superlattice that is at least 10 Å across. 4 further waves were calculated apart, and the interpolation doesn't use them.", "Its magnetic state has less symmetry than its space group, as has any distortion that comes with it, which can split modes, and where it makes two kinds of one named point, the softer is listed.", "The electrons are smeared by 0.15 eV, which weakens any anomaly that comes from the Fermi surface.", "The sums over the modes are given whether or not the crystal survives to each temperature, and leave out anharmonicity, thermal expansion, the electrons' part and the spins' part.", "The k-points can move a metal's low modes far: in our tests a denser mesh raised one by half in one metal, and made a large imaginary one real in another.", "The spectrum is that of this magnetic state, and weak moments that the real metal lacks could hide an instability.", "An instability that the Fermi surface causes between the calculated wavevectors could be missed, as could a weak one to a uniform strain.", "The Debye temperature is that of a Debye spectrum with the same mean frequency, and can lie far from the usual one, which rests on the sound waves.", "Wavevectors q are in the reciprocal axes of the conventional cell.", "The remaining notes are on the crystal's structure and ground state.", "Without a U, r²SCAN can turn an insulating oxide or halide with moments into a metal.", "r²SCAN can give a metal moments that are too large, or that the real one lacks, and can choose the wrong order."], "caution": "Some of these results are doubtful; see the notes after them.", "structure": {"cell": {"a": 5.093, "c": 13.971}, "sites": [["Zn", "3a", 0, 0, 0], ["In", "3b", 0, 0, 0.5], ["F", "18f", 0.0157, 0.3687, 0.7473]], "relaxed_in": "r²SCAN", "starting_structure": "a calculated one from the Alexandria database"}, "values": {"has_imaginary_modes": false, "highest_frequency_cm-1": 561, "optical_frequencies_at_gamma_cm-1": [120, 127, 131, 137, 147, 172, 185, 206, 207, 238, 255, 276, 276, 299, 309, 316, 321, 510, 516, 523, 547], "frequencies_at_zone_boundary_cm-1": {"q = (0, 1/2, 1)": [52, 54, 83, 118, 123, 130, 146, 150, 172, 188, 201, 212, 224, 225, 282, 294, 300, 317, 330, 394, 503, 510, 514, 517], "q = (1/2, 0, 1/2)": [68, 86, 97, 99, 113, 127, 134, 151, 171, 196, 202, 223, 228, 259, 260, 273, 276, 302, 380, 426, 458, 472, 487, 560], "q = (0, 0, 3/2)": [74, 85, 103, 104, 109, 144, 146, 149, 173, 186, 196, 209, 229, 261, 268, 273, 291, 292, 380, 418, 455, 475, 490, 560]}, "dispersion_cm-1": {"(ζ, 0, 0)": {"ζ = 0": [0, 0, 0, 120, 127, 131, 137, 147, 172, 185, 206, 207, 238, 255, 276, 276, 299, 309, 316, 321, 510, 516, 523, 547], "ζ = 3/8*": [53, 66, 86, 108, 117, 133, 137, 157, 162, 184, 208, 221, 233, 253, 271, 275, 280, 303, 359, 399, 458, 496, 504, 558], "ζ = 3/4*": [52, 78, 94, 105, 124, 132, 139, 154, 163, 195, 200, 212, 232, 247, 264, 271, 293, 319, 354, 411, 463, 476, 516, 548], "ζ = 9/8*": [59, 66, 91, 115, 119, 137, 143, 146, 174, 183, 192, 218, 232, 258, 263, 279, 290, 304, 363, 389, 458, 493, 505, 558], "ζ = 3/2": [54, 60, 78, 114, 123, 138, 141, 151, 163, 178, 204, 217, 225, 226, 271, 290, 295, 318, 336, 380, 507, 510, 515, 519]}, "(ζ, ζ, 0)": {"ζ = 0": [0, 0, 0, 120, 127, 131, 137, 147, 172, 185, 206, 207, 238, 255, 276, 276, 299, 309, 316, 321, 510, 516, 523, 547], "ζ = 1/6*": [40, 57, 69, 109, 122, 132, 143, 157, 166, 178, 210, 225, 232, 248, 263, 281, 282, 320, 331, 386, 482, 489, 518, 552], "ζ = 1/4*": [56, 78, 91, 101, 125, 130, 134, 153, 167, 184, 214, 218, 230, 248, 256, 275, 288, 324, 351, 412, 463, 475, 517, 549], "ζ = 1/3*": [66, 79, 88, 108, 116, 134, 139, 147, 171, 187, 200, 216, 222, 252, 256, 274, 298, 327, 365, 392, 460, 490, 516, 543], "ζ = 1/2": [56, 57, 81, 112, 131, 133, 145, 151, 170, 177, 200, 201, 217, 241, 267, 293, 295, 322, 330, 382, 506, 510, 515, 519]}, "(0, 0, ζ)": {"ζ = 0": [0, 0, 0, 120, 127, 131, 137, 147, 172, 185, 206, 207, 238, 255, 276, 276, 299, 309, 316, 321, 510, 516, 523, 547], "ζ = 3/8*": [26, 29, 35, 121, 128, 130, 137, 146, 173, 184, 202, 215, 237, 252, 273, 276, 299, 308, 323, 335, 503, 510, 520, 551], "ζ = 3/4*": [49, 54, 68, 119, 123, 134, 140, 143, 175, 185, 198, 223, 233, 251, 267, 274, 295, 304, 347, 363, 486, 498, 509, 556], "ζ = 9/8*": [67, 75, 92, 111, 116, 141, 144, 145, 174, 186, 195, 216, 231, 261, 263, 272, 293, 297, 370, 397, 468, 482, 496, 559], "ζ = 3/2": [74, 85, 103, 104, 109, 144, 146, 149, 173, 186, 196, 209, 229, 261, 268, 273, 291, 292, 380, 418, 455, 475, 490, 560]}}, "density_of_states": {"bin_width_cm-1": 40, "percent_of_modes": [1, 8, 10, 14, 11, 11, 10, 9, 4, 3, 2, 3, 9, 4, 0]}, "mean_frequency_cm-1": 251, "mean_frequency_by_element_cm-1": {"Zn": 234, "In": 162, "F": 269}, "debye_temperature_of_the_mean_frequency_K": 482, "widest_gap_cm-1": 0, "zero_point_energy_meV_per_atom": 46.7, "vibrational_free_energy_meV_per_atom": {"50 K": 46, "100 K": 44, "200 K": 30, "298 K": 7, "600 K": -103, "1000 K": -308}, "vibrational_entropy_J_per_K_mol_atoms": {"50 K": 2.3, "100 K": 7.8, "200 K": 18.4, "298 K": 26.5, "600 K": 42.6, "1000 K": 55.0}, "isochoric_heat_capacity_J_per_K_mol_atoms": {"50 K": 4.8, "100 K": 11.5, "200 K": 18.7, "298 K": 21.6, "600 K": 24.0, "1000 K": 24.6}, "isochoric_specific_heat_at_298_K_J_per_g_K": 0.587, "mean_on_site_force_constant_N_per_m": {"Zn": 281, "In": 271, "F": 104}, "rms_displacement_along_one_axis_at_298_K_Å": {"Zn": 0.093, "In": 0.097, "F": 0.129}, "rms_displacement_along_one_axis_at_0_K_Å": {"Zn": 0.041, "In": 0.038, "F": 0.068}, "rms_displacement_by_axis_at_298_K_Å": {"Zn": {"c": 0.087, "perpendicular to c": 0.096}, "In": {"c": 0.089, "perpendicular to c": 0.101}, "F": {"c": 0.132, "perpendicular to c": 0.128}}}, "ground_state": {"method": "r²SCAN", "program": "dft", "energy_above_hull_meV_per_atom": 79, "magnetic_order": "ferromagnetic"}, "notes_on_the_results": {"notes": ["For the interpolation, each force constant is shared among its pair's periodic images, with weights that fall as the seventh power of their distance, and the shares are then adjusted to meet Born and Huang's conditions of rotational invariance and zero stress. That leaves the modes at the superlattice's own wavevectors as they were calculated.", "Calculated apart, the lowest mode is 36 cm⁻¹ at q = (0, 1/4, 1/2), where the interpolation gives 36, and 39 cm⁻¹ at q = (1/5, 0, 4/5), where the interpolation gives 38, and 43 cm⁻¹ at q = (1/5, 1/5, 0), where the interpolation gives 43, and 18 cm⁻¹ at q = (0, 1/8, 1/4), where the interpolation gives 17.", "The zone's boundary is listed only where a wave doubles the cell. The softest mode there has 50% of its kinetic energy on In, 27% on F and 23% on Zn.", "The spectrum has no gap wider than 6 cm⁻¹.", "It's calculated as a metal, without LO–TO splitting, so if the real crystal has a gap, the top of each band of modes may be too low.", "The forces are those of its calculated ferromagnetic order at 0 K.", "The dispersion's lines are in the reciprocal axes of the conventional cell, and run from Γ up to the wave that doubles the primitive cell. A point with * is interpolated, which is least sure for the lowest branches, and can make a real mode imaginary, or an imaginary one real. The moments make some equivalent directions unlike. Each line is only one of those, and its indices don't say which.", "The remaining notes are on the crystal's structure and ground state.", "A distortion to a lower symmetry strains the crystal by up to 2.8% and shifts atoms by up to 0.03 Å, which is averaged out in the structure that is given."]}, "run_times": {"this_property": ["r²SCAN single point, 176 runs (spin-polarised): from 26 s (8 atoms, 10×10×10 k-mesh) to 11 min (64 atoms, 120 k-points) on 16 vCPUs, summing to 6.4 h.", "phonopy, phonon spectrum and thermal properties from given force constants (8 atoms): 2 s on 4 vCPUs (AMD EPYC).", "phonopy, phonon spectrum and thermal properties from given force constants (8 atoms): 4 s on 1 vCPU (Intel Xeon).", "phonopy, phonon density of states from given force constants (8 atoms): 1 s on 1 vCPU (Intel Xeon).", "phonopy, phonon dispersion from given force constants (8 atoms): 1 s on 1 vCPU (Intel Xeon).", "Together these used 102 vCPU-hours."]}}